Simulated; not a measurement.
{"formula": "ScAgZn4", "space_group": "P6/mmm", "property": "Bader charges", "method": {"name": "r²SCAN, with Bader's analysis of the density", "program": "our DFT code", "known_error": "In our tests on over 100 crystals, our DFT code's and VASP's mean charges of an element differed by 0.01 e in the median, and by about 0.3 e at most, in perchlorates, where our DFT code's match a calculation with all the electrons."}, "notes": ["A Bader charge is not an oxidation state: in a salt it's usually smaller, and in an alloy it also counts how the atoms share the space.", "Our own script averages the atoms' charges, and gives any maximum of the density on a bond between two like atoms of a non-metal or metalloid to those atoms.", "Electrons between the atoms, as in an electride, count as an atom's unless the density has a maximum there."], "values": {"mean_charges_e": {"Sc": 1.51, "Ag": -0.47, "Zn": -0.26}, "mean_basin_volumes_Å3": {"Sc": 11.5, "Ag": 19.4, "Zn": 16.4}}, "structure": {"cell": {"a": 4.338, "c": 5.909}, "sites": [["Sc", "1a", 0, 0, 0], ["Ag", "1b", 0, 0, 0.5], ["Zn", "4h", "1/3", "2/3", 0.2565]], "relaxed_in": "r²SCAN", "starting_structure": "a calculated one from the Alexandria database"}, "ground_state": {"method": "r²SCAN", "program": "our DFT code", "energy_above_hull_meV_per_atom": 23, "magnetic_order": "none"}, "run_times": {"this_property": ["Our DFT code, r²SCAN single point with Bader charges (6 atoms, 1,296 k-points): 16 s on 4 vCPUs (AMD EPYC)."]}}